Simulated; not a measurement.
{"formula": "Tl2OsBr2Cl4", "space_group": "C2/m", "property": "refractive index and optical absorption", "method": {"name": "r²SCAN+rVV10 by independent particles, moved to HSE06's gap, without excitons, local fields, phonons or spin–orbit coupling", "program": "dft", "known_error": "We have no test on magnets, and in our tests on 54 other crystals with direct gaps over 1.2 eV, it missed the refractive index measured below the gap by 3% on average."}, "notes": ["Spin–orbit coupling, which is left out, may change the gap and this spectrum.", "The onsets share the error of HSE06's gap. In our one test on a magnet of a 4d or 5d metal HSE06's gap was about 2 eV wider than the measured one, and in 44 magnetic insulators of 3d metals it missed by 0.7 eV on average.", "The remaining notes are on the crystal's structure and ground state.", "Without a U, the gap in r²SCAN+rVV10 of a compound with moments on an open d shell can be several times too narrow.", "The magnetic orders were compared without spin–orbit coupling, which is strong on Os, and can change which is lowest.", "r²SCAN+rVV10 can choose the wrong magnetic order, or give one to a crystal that really has none."], "caution": "Some of these results are doubtful; see the notes after them.", "values": {"refractive_index_at_long_wavelengths": 2.27, "electronic_permittivity": 5.14, "refractive_index_at_589_nm": 2.38, "refractive_index_at_589_nm_by_polarisation": {"at 19° from a": 2.29, "at 29° from c": 2.41, "along b": 2.44}, "birefringence_at_long_wavelengths": 0.107, "birefringence_at_589_nm": 0.152, "abbe_number": null, "onset_of_direct_absorption_at_1_per_μm_eV": 1.46, "onset_above_band_gap_eV": 0.1, "onset_of_direct_absorption_at_10_per_μm_eV": 2.5, "direct_absorption_at_589_nm_per_μm": 1.9, "efficiency_of_an_ideal_solar_cell_0.5_μm_thick_by_direct_absorption_percent": 20.9}, "structure": {"cell": {"a": 10.057, "b": 10.277, "c": 6.854, "beta": 137.26}, "sites": [["Tl", "4h", 0, 0.2472, 0.5], ["Os", "2a", 0, 0, 0], ["Br", "4g", 0, 0.243, 0], ["Cl", "4i", 0.2227, 0, 0.4919], ["Cl", "4i", 0.2586, 0, 0.0511]], "relaxed_in": "r²SCAN+rVV10", "starting_structure": "a calculated one from the Alexandria database"}, "ground_state": {"method": "r²SCAN+rVV10", "program": "dft", "energy_above_hull_meV_per_atom": 3, "magnetic_order": "antiferromagnetic"}, "notes_on_the_results": {"notes": ["Every transition is moved up by 0.98 eV, which makes the least direct gap 1.45 eV, as in HSE06. The band gap in HSE06 is 1.35 eV, and without phonons nothing is absorbed between the two.", "The transition across r²SCAN+rVV10's least direct gap is forbidden or nearly so: its Kane energy 2|p|²/m is under 0.01 eV. No transition at that point up to 3.0 eV higher has a mean Kane energy of 1 eV.", "The polarisations' onsets lie close together: their spread, from where one reaches 1 per μm to where all do, is 0.01 eV.", "Up to 8 eV, the mean ε₂, smoothed by 0.1 eV, has 6 peaks, of which the lowest in energy and the most prominent are 0.69 at 1.6 eV, 2.4 at 2.6 eV, 2.4 at 3.9 eV and 6.9 at 6.4 eV.", "Light of 589 nm lies above the direct gap, so the index there is the real part of a complex one, which we haven't tested and which can change fast with the wavelength. The mean index rises by 0.2077 from 656 to 486 nm, for an Abbe number of 6.6, which doesn't count, since the crystal absorbs at or near those wavelengths.", "Sunlight (AM1.5G) offers 34.6 mA/cm² above the band gap of 1.35 eV, of which a film 500 nm thick on a mirror, with no reflection at its front, absorbs 21.7 by direct transitions. With only the radiative loss of a perfect absorber with that gap, a film's efficiency would be 20.9%. That is as uncertain as the absorption near the edge.", "The shift exceeds the gap that it corrects, so the strength of the absorption near the edge is uncertain. Where that absorption is strong, the index is uncertain too, even at long wavelengths. In a magnet one shift for all transitions is crude, and those within an ion's own shell, which colour many such crystals, are missing. With Tl, spin–orbit coupling could lower the edge by anything from almost nothing to about 1.2 eV, and no value from this spectrum is corrected for that. If p, d or f levels of Tl and Os form a band edge, spin–orbit coupling mixes them, which can brighten a weak or forbidden transition, though not one that parity forbids."]}, "run_times": {"this_property": ["HSE06 single point with band energies (18 atoms, 16 k-points, bands at 7 k-points, spin-polarised): 2.1 min on 16 vCPUs (Intel Xeon).", "r²SCAN+rVV10 single point with independent-particle optics (18 atoms, 192 k-points, 181 bands, k·p interpolation between the k-points, spin-polarised): 5.4 min on 16 vCPUs (Intel Xeon).", "r²SCAN+rVV10 single point with independent-particle optics (18 atoms, 192 k-points, 1 k-point for the optics, 33 empty bands, spin-polarised): 3.6 min on 16 vCPUs (AMD EPYC).", "Together these used 3.0 vCPU-hours."]}}